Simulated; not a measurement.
{"formula": "Ca2Rh3Ga", "space_group": "R-3m", "property": "orbital make-up of the electronic states", "method": {"name": "r²SCAN, with Löwdin's projections of the states", "program": "our DFT code", "known_error": "In our tests on 61 crystals, our DFT code and VASP agreed within 0.05 eV on a centre and 1 point on a share nine times in ten, but another choice of orbitals often changes a share by 10 to 60% of itself, and typically moves a centre by 0.1 eV, or by 0.3 for an early metal's d and 0.7 for a metal's p."}, "notes": ["Our DFT code projects the states on free atoms' orbitals, made orthogonal by Löwdin's method, and our own script averages over energy, so counts and shares are approximate.", "A shell's centre is the mean energy of the middle 80% of its filled states, over all its element's atoms, and its marks are the means around their 10% and 90% points. Its count includes its share of the bonds, so a formally empty shell has one too.", "Energies are from the Fermi level, and states are counted down to −12 eV, or −17 for Ga 4s and Ga 4p. A shell may have gaps between its marks, so its centre is a mean and needn't be a level. Weight in a distant band can pull a mark far out, and the centre too.", "Densities of states are of both spins, and are converged to about 5%, except beside narrow peaks and in dips. Those at the Fermi level are averaged over about 0.1 eV, so beside a steep edge they take in its tail.", "The rest of the states lies in shells that aren't named, such as most elements' outer s, or in no orbital, as between the atoms. Most metals' empty p shells aren't projected on, so their neighbours' counts and shares take in part of that weight.", "The empty d shell of Ca is projected on for the shares, and not for the counts.", "The d shell of Ca is wide enough to take in part of the neighbours' states, so its weight at the Fermi level can be too high."], "values": {"filled_shells": {"Rh 4d": {"electrons_per_atom": 8.6, "centre_eV": -2.03, "lower_mark_eV": -3.6, "upper_mark_eV": -0.6}, "Ga 4s": {"electrons_per_atom": 1.3, "centre_eV": -6.96, "lower_mark_eV": -7.9, "upper_mark_eV": -2.8}, "Ga 4p": {"electrons_per_atom": 2.4, "centre_eV": -2.88, "lower_mark_eV": -4.3, "upper_mark_eV": -0.8}}, "states_at_the_fermi_level_per_eV_per_atom": 0.41, "mean_states_per_eV_per_atom_in_ranges_from_the_fermi_level": {"−1.5 to 0 eV": 1.12, "−0.3 to 0 eV": 0.55, "0 to 0.3 eV": 0.46, "0 to 1.5 eV": 0.43}, "shares_at_the_fermi_level_percent": {"Rh 4d": 66, "Ga 4p": 12, "Ca 3d": 10, "Ga 4s": 2, "the rest": 11}, "states_at_the_fermi_level_per_eV_per_atom_of_its_element": {"Ca 3d": 0.12, "Rh 4d": 0.54, "Ga 4s": 0.042, "Ga 4p": 0.28}}, "structure": {"cell": {"a": 5.512, "c": 12.097}, "sites": [["Ca", "6c", 0, 0, 0.373], ["Rh", "9d", 0.5, 0, 0.5], ["Ga", "3a", 0, 0, 0]], "relaxed_in": "r²SCAN", "starting_structure": "a calculated one from the Alexandria database"}, "ground_state": {"method": "r²SCAN", "program": "our DFT code", "energy_above_hull_meV_per_atom": 0, "magnetic_order": "none"}, "notes_on_the_results": {"notes": ["Within 1.5 eV of the Fermi level the density of states, per eV and atom and averaged over about 0.1 eV, is highest (1.58) at −0.60 eV. Within 1.5 eV of the Fermi level it is lowest (0.36) at +1.45 eV."]}, "run_times": {"this_property": ["Our DFT code, r²SCAN single point with density of states, 2 runs (6 atoms, 8×8×8 k-mesh, 15×15×15 k-mesh for the density of states): 13 to 15 s each on 16 vCPUs (AMD EPYC).", "Of these, the runs added for the analysis of the shells (methods run: r²SCAN) used 3.5 vCPU-minutes.", "Of these, the runs added for the analysis of the Fermi level (methods run: r²SCAN) used 4.0 vCPU-minutes.", "A calculation may also rest on runs that weren't added for it."]}}